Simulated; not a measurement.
{"formula": "SrCa5Te6", "space_group": "C2/m", "property": "spin–orbit splittings at the band edges", "method": {"name": "r²SCAN with spin–orbit coupling", "program": "dft", "known_error": "In our tests on 11 semiconductors with no atom heavier than tellurium, r²SCAN's split-off energies were typically 5% under the measured ones (in Carrier and Wei, arXiv:cond-mat/0403409), while its gaps are usually too narrow, and its spin splittings have had only one test against measurement (Sakano et al., arXiv:1205.3005)."}, "notes": ["The bands, and so the gap, were made self-consistent with spin–orbit coupling, with no atom moved.", "The crystal has an inversion, which with time reversal keeps every level twofold, so no band's spins are split.", "Coordinates of k are in the reciprocal axes of the conventional cell.", "The remaining notes are on the crystal's structure and ground state.", "The gap in r²SCAN+rVV10 is typically 20 to 30% too narrow, by our tests.", "With spin–orbit coupling a gap in r²SCAN+rVV10 is usually too narrow, so it needn't be nearer the real one than the gap without."], "structure": {"cell": {"a": 7.842, "b": 13.582, "c": 7.838, "beta": 109.48}, "sites": [["Sr", "2a", 0, 0, 0], ["Ca", "2d", 0, 0.5, 0.5], ["Ca", "4g", 0, 0.3328, 0], ["Ca", "4h", 0, 0.165, 0.5], ["Te", "4i", 0.2559, 0, 0.746], ["Te", "8j", 0.2447, 0.3297, 0.7456]], "relaxed_in": "r²SCAN+rVV10", "starting_structure": "a calculated one from the Alexandria database"}, "values": {"r²SCAN_gap_without_the_coupling_eV": 1.95, "r²SCAN_gap_with_the_coupling_eV": 1.67, "valence_top_at": "Γ", "conduction_bottom_at": "zone-boundary point k = (0, 1, 0)", "valence_split_off_energy_eV": 0.87, "valence_spin_splitting_meV": 0, "valence_spin_splitting_coefficient_α_eV_Å": 0, "conduction_spin_splitting_meV": 0, "conduction_spin_splitting_coefficient_α_eV_Å": 0}, "ground_state": {"method": "r²SCAN+rVV10", "program": "dft", "energy_above_hull_meV_per_atom": 6, "magnetic_order": "none"}, "notes_on_the_results": {"notes": ["Without the coupling, the valence edge at Γ has three levels within 4.6 meV. With it, the second pair of levels there lies 2.6 meV lower than the first, and the third 873 meV lower. That fits one threefold level which the crystal field has split, with a split-off energy of 871 meV, though the levels' orbitals weren't examined.", "Without the coupling, the conduction edge isn't a threefold level that lies clear of the other bands, so it gets no split-off energy."]}, "run_times": {"this_property": ["r²SCAN single point (12 atoms, 3×3×3 k-mesh): 11 s on 4 vCPUs (AMD EPYC).", "r²SCAN single point (12 atoms, 5×5×5 k-mesh): 14 s on 16 vCPUs (AMD EPYC).", "r²SCAN single point with band energies, 2 runs (12 atoms, 3×3×3 k-mesh): 11 s (bands at 52 k-points) and 18 s (bands at 81 k-points) on 16 vCPUs (AMD EPYC).", "r²SCAN single point with band energies (12 atoms, 3×3×3 k-mesh, bands at 38 k-points): 24 s on 4 vCPUs (AMD EPYC).", "r²SCAN+SOC single point with band energies (12 atoms, 3×3×3 k-mesh, with a search for the band edges over many further k-points): 18 s on 16 vCPUs (AMD EPYC).", "Together these used 19 vCPU-minutes."]}}